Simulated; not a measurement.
{"property": "hyperfine couplings of a paramagnetic defect, as ESR and ENDOR would see them", "host": "zinc-blende GaAs", "formula": "GaAs", "defect": "As on a site of Ga", "symbol": "As_Ga", "charge": 1, "spin_S": "1/2", "method": "Every coupling is calculated by DFT, and not measured, in the plane-wave PAW program VASP 6.6.1 (a patched build), with the tensors as in Szász, Hornos, Marsman and Gali (Phys. Rev. B 88, 075202). Each is under its method's name: the screened hybrid HSE06; DD-PBE0, an unscreened hybrid with a share of 1/ε∞ = 0.086 of exact exchange (with ε∞ from r²SCAN in our DFT code); the meta-GGA r²SCAN; or the GGA PBEsol. With less exact exchange a trapped carrier tends to spread further. The cell has 216 sites, on r²SCAN's lattice from our DFT code, with one mean-value k-point, a cutoff of 280 eV and the PAW files As_GW and Ga_GW. The starting structure and the spin came from an earlier search over sites, shapes and spins, in r²SCAN and HSE06 in our DFT code. HSE06 relaxed it at that spin, aiming at forces under 0.05 eV/Å. Each method was then made self-consistent at that one structure and spin, from HSE06's orbitals. To show the one k-point's error, which is probably smaller in the hybrids, PBEsol was also run on a 2×2×2 Monkhorst–Pack mesh. It leaves out the frozen core's polarisation at As and Ga. No quadrupole coupling is given for Ga, as the field gradient there depends too much on the PAW file or on spin–orbit coupling. The calculation is scalar-relativistic, with no spin–orbit coupling, and so has no g shift and no orbital term. It has no vibrations either. Nuclear spins, moments and abundances are from EasySpin's table, after Stone (IAEA INDC(NDS)-0658 and 0650).", "lab_check": "For nuclei other than transition-metal guests' own, the method passed its check against 73 measured couplings of 45 centres: HSE06's median error in a coupling's size was 7%, with 65 within 30%. DD-PBE0's was 7%, r²SCAN's 10% and PBEsol's 19%. HSE06's median error in 16 measured quadrupole couplings' sizes was 8%, and 58 of 71 centres had the point group of their source's model. Signs weren't checked, and many of the measured values were read from abstracts or from others' tables. Another 8 measured centres have no finished calculation. This centre was among the measured ones, and HSE06's error in size was +9% for the coupling of As that it puts at 2904 MHz, -6% for the coupling of As that it puts at 262 MHz and -6% for the quadrupole coupling of As that it puts at 130 MHz.", "known_error": "In tests in HSE06 on a few centres, the largest coupling of the atom with the most spin changed by up to 7% in a cell twice as large (5 centres, in SiC, AlN, Si₃N₄ and HfO₂), by up to 3% with a higher cutoff and finer grids (9 centres), and by under 1% when relaxed further (10). In the first two of those tests, weaker couplings changed by up to 11% and 6%. All of those were at the Γ point. For five more centres in smaller cells of InGaZnO₄, In₂O₃ and ZnO, three of them at a mean-value point, the higher cutoff and finer grids changed none by over 4%. In narrower gaps the spin reaches further, and the errors are larger: for Se⁺ in Si, in PBEsol, 512 sites on a mesh changed the nearest Si's coupling by about 20%, and a weaker one by over a factor of two. Each PAW file was tested on a few small radicals or free ions, against all-electron X2C in PySCF in the same functional, with the coupling's operator by our own code. Each isotope below has VASP's error in a for the worst test with s-like spin, and for the worst with pure p or d spin, whose a comes from polarisation alone, where there was such a test. Those errors are percentages of the all-electron HSE06 value, and a positive one lies on the side away from zero. With p or d spin, much of r²SCAN's and PBEsol's difference from HSE06 in a is this error in the core's treatment, so b and the atoms' spins compare the functionals more fairly. The field gradients weren't tested in that way. Quadrupole couplings of B, Zn, Ga, Ge and In may be somewhat off. Searching 61 defects again, with three times the random moves, found a lower state at 7 of their 183 stable charges (4%).", "definitions": "Couplings are for H = S·A·I, with the state's whole spin S, and include the sign of the isotope's magnetic moment. The isotropic part a is the contact term. The axial part b is half of the dipolar principal value of largest size, so an axial tensor has a + 2b along its axis and a − b across it. At g = 2, 28.0 MHz splits a line by 1 mT. Vzz is the electric field gradient's principal value of largest size, and η is |Vxx − Vyy|/|Vzz|. In the methods other than HSE06, b and Vzz are from the principal values whose axes lie nearest to HSE06's. An atom's spin is the net spin, in electrons, of all the space that is nearer to it than to any other atom, so a vacancy's is shared among its neighbours. The parts by angular momentum are those within its PAW sphere, which misses much of a diffuse orbital and can take in some of a neighbour's. Places are in Å from the defect's middle. They and the axes are in the Cartesian frame of the primitive cell below. A small v is a vacancy.", "structure_in_HSE06": {"in_words": "One As lies on a 4-fold site of Ga, with 4 As at 2.53 to 2.54 Å.", "atoms_as_element_x_y_z_spin": ["As 0.00 0.00 0.00 0.04", "As -1.46 1.46 -1.46 0.16", "As 1.46 1.48 1.46 0.16", "As 1.46 -1.46 -1.48 0.16", "As -1.48 -1.46 1.46 0.16"]}, "spin_on_all_atoms_by_element": {"HSE06": {"As": 0.86, "Ga": 0.14}, "DD-PBE0": {"As": 0.84, "Ga": 0.16}, "r²SCAN": {"As": 0.87, "Ga": 0.13}, "PBEsol": {"As": 0.82, "Ga": 0.18}, "PBEsol on the mesh": {"As": 0.82, "Ga": 0.18}}, "isotopes": {"⁷⁵As": {"I": "3/2", "γ/2π_MHz/T": 7.315, "Q_barn": 0.314, "natural_abundance_percent": 100.0, "tests_on_radicals": {"with s-like spin": {"all_electron_a_in_HSE06_MHz": 1127, "VASP's_error_percent": {"HSE06": 2, "r²SCAN": -3, "PBEsol": 3}}, "with pure p spin": {"all_electron_a_in_HSE06_MHz": -25.0, "VASP's_error_percent": {"HSE06": 43, "r²SCAN": 218, "PBEsol": -30}}, "VASP's_error_in_b_in_HSE06_percent": 1}}, "⁶⁹Ga": {"I": "3/2", "γ/2π_MHz/T": 10.248, "Q_barn": 0.171, "natural_abundance_percent": 60.108, "tests_on_radicals": {"with s-like spin": {"all_electron_a_in_HSE06_MHz": 1783, "VASP's_error_percent": {"HSE06": 1, "r²SCAN": -4, "PBEsol": 1}}, "with pure p spin": {"all_electron_a_in_HSE06_MHz": -310, "VASP's_error_percent": {"HSE06": 6, "r²SCAN": 39, "PBEsol": 2}}, "VASP's_error_in_b_in_HSE06_percent": 3}}}, "about_the_shells": "No symmetry was imposed on the runs. The approximate point group has those of the crystal's operations that keep the nearby atoms within 0.07 Å (0.2 Å in a flexible network, if its bonds match), and the main spins and their couplings within 15%, in HSE06 or on a mesh if one was run. Spins and tensors are averaged over it, since the supercell and its k-point often have less symmetry than the defect. Where they split like nuclei by more than that, the group found is too low. A shell is the nuclei of one element that lie about as far from the defect's middle and whose principal values match within about 5% of the largest, by symmetry or by chance. Its values are their mean, and its place, neighbours and axis are those of one of them. Only the defect's own atoms, those with the most spin and the most strongly coupled are given, and none that lies nearly as close to the defect's image in the next cell. The values are for one frozen structure, whose spin can be gathered on fewer atoms than ESR finds. A real centre that hops or tunnels between like distortions shows their average, and one on another of the host's sites may differ.", "approximate_point_group": "Td", "shells": [{"nucleus": "⁷⁵As", "count": 1, "role": "the defect's own", "place_Å": "0.00 0.00 0.00", "from_the_nearest_atom_with_the_most_spin_Å": 2.53, "neighbours": "4 As at 2.53 to 2.54 Å", "spin_on_each_atom": {"HSE06": 0.041, "DD-PBE0": 0.063, "r²SCAN": 0.046, "PBEsol": 0.081, "PBEsol on the mesh": 0.081}, "spin_in_its_sphere_in_HSE06": {"s": 0.116, "p": -0.044, "d": 0.001}, "isotropic_a_MHz": {"HSE06": 2904, "DD-PBE0": 2627, "r²SCAN": 2770, "PBEsol": 2382, "PBEsol on the mesh": 2396}, "axial_b_MHz": {"HSE06": 0.0, "DD-PBE0": 0.0, "r²SCAN": 0.0, "PBEsol": 0.0, "PBEsol on the mesh": 0.0}, "principal_values_in_HSE06_MHz": [2904, 2904, 2904], "quadrupole_coupling_eQVzz/h_MHz": {"HSE06": 0.0, "DD-PBE0": 0.0, "r²SCAN": 0.0, "PBEsol": 0.0, "PBEsol on the mesh": 0.0}}, {"nucleus": "⁷⁵As", "count": 4, "role": "the one with the most spin in HSE06", "place_Å": "1.46 -1.46 -1.48", "neighbours": "3 Ga at 2.47 to 2.48 Å and 1 As at 2.54 Å", "spin_on_each_atom": {"HSE06": 0.165, "DD-PBE0": 0.151, "r²SCAN": 0.164, "PBEsol": 0.136, "PBEsol on the mesh": 0.137}, "spin_in_its_sphere_in_HSE06": {"s": 0.008, "p": 0.083}, "isotropic_a_MHz": {"HSE06": 151, "DD-PBE0": 129, "r²SCAN": 148, "PBEsol": 121, "PBEsol on the mesh": 121}, "axial_b_MHz": {"HSE06": 55.6, "DD-PBE0": 51.1, "r²SCAN": 55.5, "PBEsol": 46.0, "PBEsol on the mesh": 46.1}, "principal_values_in_HSE06_MHz": [262, 95.3, 95.3], "axis_of_b_in_HSE06": "-0.58 0.58 0.58", "quadrupole_coupling_eQVzz/h_MHz": {"HSE06": 130, "DD-PBE0": 123, "r²SCAN": 124, "PBEsol": 117, "PBEsol on the mesh": 116}, "η_in_HSE06": 0.0}, {"nucleus": "⁷⁵As", "count": 12, "place_Å": "4.25 -1.42 -4.26", "from_the_nearest_atom_with_the_most_spin_Å": 3.94, "neighbours": "4 Ga at 2.45 to 2.46 Å", "spin_on_each_atom": {"HSE06": 0.01, "DD-PBE0": 0.01, "r²SCAN": 0.01, "PBEsol": 0.01, "PBEsol on the mesh": 0.01}, "spin_in_its_sphere_in_HSE06": {"s": 0.001, "p": 0.004}, "isotropic_a_MHz": {"HSE06": 21.5, "r²SCAN": 21.7}, "axial_b_MHz": {"HSE06": 3.09, "DD-PBE0": 3.08, "r²SCAN": 3.21, "PBEsol": 2.97, "PBEsol on the mesh": 3.0}, "principal_values_in_HSE06_MHz": [27.7, 18.7, 18.1], "axis_of_b_in_HSE06": "-0.63 0.46 0.63", "quadrupole_coupling_eQVzz/h_MHz": {"HSE06": 9.56, "DD-PBE0": 9.37, "r²SCAN": 9.32, "PBEsol": 9.35, "PBEsol on the mesh": 9.29}, "η_in_HSE06": 0.05}, {"nucleus": "⁶⁹Ga", "count": 12, "place_Å": "5.67 -5.67 0.00", "from_the_nearest_atom_with_the_most_spin_Å": 6.13, "neighbours": "4 As at 2.45 to 2.46 Å", "spin_on_each_atom": {"HSE06": 0.004, "DD-PBE0": 0.005, "r²SCAN": 0.005, "PBEsol": 0.005, "PBEsol on the mesh": 0.005}, "spin_in_its_sphere_in_HSE06": {"s": 0.002, "p": 0.003}, "isotropic_a_MHz": {"DD-PBE0": 22.3, "r²SCAN": 21.5}, "axial_b_MHz": {"HSE06": 1.02, "DD-PBE0": 1.02, "r²SCAN": 1.12, "PBEsol": 0.99, "PBEsol on the mesh": 0.99}, "principal_values_in_HSE06_MHz": [22.4, 19.4, 19.4], "axis_of_b_in_HSE06": "0.53 -0.53 0.67"}, {"nucleus": "⁶⁹Ga", "count": 12, "place_Å": "2.86 0.04 -2.87", "from_the_nearest_atom_with_the_most_spin_Å": 2.47, "neighbours": "4 As at 2.44 to 2.47 Å", "spin_on_each_atom": {"HSE06": 0.006, "DD-PBE0": 0.007, "r²SCAN": 0.005, "PBEsol": 0.007, "PBEsol on the mesh": 0.007}, "spin_in_its_sphere_in_HSE06": {"s": -0.001, "d": 0.003}, "isotropic_a_MHz": {"HSE06": -12.4, "DD-PBE0": -8.89, "r²SCAN": -11.3}, "axial_b_MHz": {"HSE06": 0.66, "DD-PBE0": 0.69, "r²SCAN": 0.53, "PBEsol": 0.7, "PBEsol on the mesh": 0.69}, "principal_values_in_HSE06_MHz": [-13.4, -12.8, -11.1], "axis_of_b_in_HSE06": "0.21 0.96 -0.21"}, {"nucleus": "⁶⁹Ga", "count": 6, "place_Å": "0.00 0.01 5.68", "from_the_nearest_atom_with_the_most_spin_Å": 4.7, "neighbours": "4 As at 2.45 to 2.46 Å", "spin_on_each_atom": {"HSE06": 0.0, "DD-PBE0": 0.0, "r²SCAN": 0.0, "PBEsol": 0.0, "PBEsol on the mesh": 0.0}, "isotropic_a_MHz": {"HSE06": 1.82, "DD-PBE0": 2.66, "r²SCAN": 1.88, "PBEsol": 3.49, "PBEsol on the mesh": 3.8}, "axial_b_MHz": {"HSE06": 0.09, "DD-PBE0": 0.09, "r²SCAN": 0.09, "PBEsol": 0.09, "PBEsol on the mesh": 0.09}, "principal_values_in_HSE06_MHz": [2.0, 1.73, 1.72], "axis_of_b_in_HSE06": "0.00 0.00 1.00"}, {"nucleus": "⁶⁹Ga", "count": 12, "place_Å": "2.83 -5.67 -2.84", "from_the_nearest_atom_with_the_most_spin_Å": 4.63, "neighbours": "4 As at 2.45 to 2.46 Å", "spin_on_each_atom": {"HSE06": 0.0, "DD-PBE0": 0.0, "r²SCAN": 0.0, "PBEsol": 0.0, "PBEsol on the mesh": 0.0}, "isotropic_a_MHz": {"HSE06": -1.53, "DD-PBE0": -0.89, "r²SCAN": -0.99, "PBEsol": -0.1, "PBEsol on the mesh": -0.2}, "axial_b_MHz": {"HSE06": -0.1, "DD-PBE0": -0.09, "r²SCAN": -0.13, "PBEsol": -0.09, "PBEsol on the mesh": -0.09}, "principal_values_in_HSE06_MHz": [-1.73, -1.51, -1.35], "axis_of_b_in_HSE06": "0.71 0.00 0.71"}, {"nucleus": "⁶⁹Ga", "count": 12, "place_Å": "5.67 2.85 -2.85", "from_the_nearest_atom_with_the_most_spin_Å": 6.18, "neighbours": "4 As at 2.45 to 2.46 Å", "spin_on_each_atom": {"HSE06": 0.0, "DD-PBE0": 0.0, "r²SCAN": 0.0, "PBEsol": 0.0, "PBEsol on the mesh": 0.0}, "isotropic_a_MHz": {"HSE06": -1.32, "DD-PBE0": -0.83, "r²SCAN": -1.3, "PBEsol": -0.06, "PBEsol on the mesh": -0.1}, "axial_b_MHz": {"HSE06": -0.08, "DD-PBE0": -0.06, "r²SCAN": -0.09, "PBEsol": -0.05, "PBEsol on the mesh": -0.05}, "principal_values_in_HSE06_MHz": [-1.48, -1.25, -1.24], "axis_of_b_in_HSE06": "-0.35 -0.66 0.66"}], "agreement_between_methods": {"about": "Each is against HSE06. The overlap is 1 − Σ|s − s′|/Σ(|s| + |s′|) over all atoms, and is 1 where their spins are the same. The counts and the mean are over the shells above that have a principal value of 5 MHz or more in HSE06, and the mean is of the changes' sizes, in the principal value whose axis lies nearest to that of HSE06's largest.", "DD-PBE0": {"overlap_of_the_atoms'_spins": 0.94, "shells_with_the_same_sign_of_a": "5 of 5", "same_strongest_shell": true, "mean_change_in_the_largest_principal_value_percent": 13}, "r²SCAN": {"overlap_of_the_atoms'_spins": 0.98, "shells_with_the_same_sign_of_a": "5 of 5", "same_strongest_shell": true, "mean_change_in_the_largest_principal_value_percent": 4}, "PBEsol": {"overlap_of_the_atoms'_spins": 0.89, "shells_with_the_same_sign_of_a": "5 of 5", "same_strongest_shell": true, "mean_change_in_the_largest_principal_value_percent": 24}}, "host_crystal": {"space_group": "F-43m", "primitive_cell_Å": ["2.8340 -2.8341 0.0000", "-2.8340 0.0000 -2.8340", "2.8340 2.8341 0.0000"], "supercell_matrix": [[3, 6, 3], [3, 0, 3], [3, 0, -3]], "nearest_image_Å": 17}, "run_times": ["a rough start in PBEsol or PBEsol+U, an HSE06 relaxation, and the couplings in HSE06 and then in the three other methods, and in PBEsol on a mesh, in VASP (216 atoms): 4,666 s on 32 vCPUs (AMD EPYC)."]}